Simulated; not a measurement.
{"formula": "Ca11InSb9", "space_group": "Iba2", "property": "orbital make-up of the electronic states", "method": {"name": "r²SCAN+rVV10, with Löwdin's projections of the states", "program": "our DFT code", "known_error": "In our tests on 61 crystals, our DFT code and VASP agreed within 0.05 eV on a centre and 1 point on a share nine times in ten, but another choice of orbitals often changes a share by 10 to 60% of itself, and typically moves a centre by 0.1 eV, or by 0.3 for an early metal's d and 0.7 for a metal's p."}, "notes": ["Our DFT code projects the states on free atoms' orbitals, made orthogonal by Löwdin's method, and our own script averages over energy, so counts and shares are approximate.", "A shell's centre is the mean energy of the middle 80% of its filled states, over all its element's atoms, and its marks are the means around their 10% and 90% points. Its count includes its share of the bonds, so a formally empty shell has one too.", "Energies are from the valence-band top, and states are counted down to −17 eV. A shell may have gaps between its marks, so its centre is a mean and needn't be a level. Weight in a distant band can pull a mark far out, and the centre too.", "The shares of the highest filled and the lowest empty state are means over any states that are degenerate with them. Those within 0.3 eV can differ, since a flatter band nearby can outweigh that state.", "The rest of the states lies in shells that aren't named, such as most elements' outer s, or in no orbital, as between the atoms. Most metals' empty p shells aren't projected on, so their neighbours' counts and shares take in part of that weight.", "The empty d shell of Ca is projected on for the shares, and not for the counts.", "The d shell of Ca is wide enough to take in part of the neighbours' states, so its weight in the filled states can be too high.", "These states are calculated without spin–orbit coupling, which would split In 5p and Sb 5p.", "The remaining notes are on the crystal's structure and ground state.", "Without spin–orbit coupling, a narrow gap in r²SCAN+rVV10 of a compound of Sb, Te, Hg or Tl can be too wide as well as too narrow."], "values": {"filled_shells": {"In 5s": {"electrons_per_atom": 1.2, "centre_eV": -6.25, "lower_mark_eV": -9.8, "upper_mark_eV": -3.0}, "In 5p": {"electrons_per_atom": 2.2, "centre_eV": null, "lower_mark_eV": null, "upper_mark_eV": -1.0}, "Sb 5s": {"electrons_per_atom": 1.7, "centre_eV": -8.76, "lower_mark_eV": -9.9, "upper_mark_eV": -6.1}, "Sb 5p": {"electrons_per_atom": 4.6, "centre_eV": -1.85, "lower_mark_eV": -3.5, "upper_mark_eV": -0.7}}, "shares_within_0.3_eV_of_the_valence_band_top_percent": {"Sb 5p": 72, "Ca 3d": 19, "Sb 5s": 2, "In 5p": 2, "the rest": 4}, "shares_within_0.3_eV_of_the_conduction_band_bottom_percent": {"Ca 3d": 54, "Sb 5p": 18, "In 5s": 7, "In 5p": 4, "Sb 5s": 2, "the rest": 15}, "shares_of_the_highest_filled_state_percent": {"Sb 5p": 80, "Ca 3d": 12, "In 5p": 4, "Sb 5s": 2, "the rest": 3}, "shares_of_the_lowest_empty_state_percent": {"Ca 3d": 52, "Sb 5p": 22, "In 5s": 7, "Sb 5s": 2, "In 5p": 2, "the rest": 16}}, "structure": {"cell": {"a": 11.833, "b": 12.521, "c": 16.728}, "sites": [["Ca", "4a", 0, 0, 0], ["Ca", "8c", 0.073, 0.2779, 0.0173], ["Ca", "8c", 0.088, 0.2733, 0.3351], ["Ca", "8c", 0.1632, 0.1765, 0.6763], ["Ca", "8c", 0.1836, 0.4431, 0.8039], ["Ca", "8c", 0.1826, 0.447, 0.5463], ["In", "4a", 0, 0, 0.2833], ["Sb", "4b", 0, 0.5, 0.424], ["Sb", "8c", 0.0356, 0.3914, 0.1784], ["Sb", "8c", 0.1352, 0.1189, 0.1705], ["Sb", "8c", 0.1512, 0.1431, 0.8664], ["Sb", "8c", 0.1753, 0.1769, 0.4938]], "relaxed_in": "r²SCAN+rVV10", "starting_structure": "a calculated one from the Materials Project"}, "ground_state": {"method": "r²SCAN+rVV10", "program": "our DFT code", "energy_above_hull_meV_per_atom": 0, "magnetic_order": "none"}, "notes_on_the_results": {"notes": ["Part of In 5p lies far down, among the s bands, which pull its lower mark down to −9.1 eV, and can pull its centre too, which comes out at −4.01 eV, so neither is given as a value."]}, "run_times": {"this_property": ["Our DFT code, r²SCAN+rVV10 single point with density of states, 2 runs (42 atoms, 3×3×3 k-mesh, 6×6×6 k-mesh for the density of states): 10 to 11 min each on 16 vCPUs (AMD EPYC).", "Of these, the runs added for the analysis of the shells (methods run: r²SCAN+rVV10) used 2.8 vCPU-hours.", "Of these, the runs added for the analysis of the band edges (methods run: r²SCAN+rVV10) used 2.9 vCPU-hours.", "A calculation may also rest on runs that weren't added for it."]}}